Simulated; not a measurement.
{"formula": "Rb2Tl3NpO6", "space_group": "C2/m", "property": "Bader charges", "method": {"name": "r²SCAN, with Bader's analysis of the density", "program": "our DFT code", "known_error": "In our tests on over 100 crystals, our DFT code's and VASP's mean charges of an element differed by 0.01 e in the median, and by about 0.3 e at most, in perchlorates, where our DFT code's match a calculation with all the electrons."}, "notes": ["Sites are numbered by element in the order of the structure's list, and are given only where an element's atoms differ by 0.05 e or more.", "A Bader charge is not an oxidation state: in a salt it's usually smaller, and in an alloy it also counts how the atoms share the space.", "Our own script averages the atoms' charges, and gives any maximum of the density on a bond between two like atoms of a non-metal or metalloid to those atoms.", "The values leave out spin–orbit coupling.", "The remaining notes are on the crystal's structure and ground state.", "Where empty 5f levels set the gap, that in r²SCAN can be far narrower than a hybrid functional's, and we haven't tested it against measurement.", "With spin–orbit coupling a gap in r²SCAN is usually too narrow, so it needn't be nearer the real one than the gap without."], "structure": {"cell": {"a": 6.763, "b": 12.078, "c": 6.382, "beta": 108.83}, "sites": [["Rb", "4g", 0, 0.172, 0], ["Tl", "2c", 0, 0, 0.5], ["Tl", "4h", 0, 0.3515, 0.5], ["Np", "2b", 0, 0.5, 0], ["O", "4i", 0.3284, 0, 0.2379], ["O", "8j", 0.185, 0.3858, 0.1765]], "relaxed_in": "r²SCAN", "starting_structure": "a calculated one from the Alexandria database"}, "values": {"mean_charges_e": {"Rb": 0.84, "Tl": 0.68, "Np": 2.86, "O": -1.1}, "charges_of_unlike_sites_e": {"Tl1": 0.73, "Tl2": 0.65, "O1": -1.17, "O2": -1.06}, "mean_basin_volumes_Å3": {"Rb": 25.2, "Tl": 30.6, "Np": 13.4, "O": 15.2}}, "ground_state": {"method": "r²SCAN", "program": "our DFT code", "energy_above_hull_meV_per_atom": 67, "magnetic_order": "none"}, "run_times": {"this_property": ["Our DFT code, r²SCAN single point with Bader charges (12 atoms, 180 k-points): 43 s on 4 vCPUs (Intel Xeon)."]}}